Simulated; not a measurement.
{"formula": "LiBaTe2", "space_group": "P4/nmm", "property": "Bader charges", "method": {"name": "r²SCAN+rVV10, with Bader's analysis of the density", "program": "our DFT code", "known_error": "In our tests on over 100 crystals, our DFT code's and VASP's mean charges of an element differed by 0.01 e in the median, and by about 0.3 e at most, in perchlorates, where our DFT code's match a calculation with all the electrons."}, "notes": ["Sites are numbered by element in the order of the structure's list, and are given only where an element's atoms differ by 0.05 e or more.", "A Bader charge is not an oxidation state: in a salt it's usually smaller, and in an alloy it also counts how the atoms share the space.", "Our own script averages the atoms' charges, and gives any maximum of the density on a bond between two like atoms of a non-metal or metalloid to those atoms.", "Electrons between the atoms, as in an electride, count as an atom's unless the density has a maximum there.", "The values leave out spin–orbit coupling."], "structure": {"origin_choice": 2, "cell": {"a": 4.697, "c": 11.368}, "sites": [["Li", "2a", 0.75, 0.25, 0], ["Ba", "2c", 0.25, 0.25, 0.2747], ["Te", "2b", 0.75, 0.25, 0.5], ["Te", "2c", 0.25, 0.25, 0.862]], "relaxed_in": "r²SCAN+rVV10", "starting_structure": "a calculated one from the Alexandria database"}, "values": {"mean_charges_e": {"Li": 0.87, "Ba": 1.37, "Te": -1.12}, "charges_of_unlike_sites_e": {"Te1": -0.65, "Te2": -1.6}, "mean_basin_volumes_Å3": {"Li": 4.0, "Ba": 28.6, "Te": 46.4}}, "ground_state": {"method": "r²SCAN+rVV10", "program": "our DFT code", "energy_above_hull_meV_per_atom": 41, "magnetic_order": "none"}, "run_times": {"this_property": ["Our DFT code, r²SCAN+rVV10 single point with Bader charges (8 atoms, 384 k-points): 38 s on 4 vCPUs (Intel Xeon)."]}}